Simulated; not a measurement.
{"formula": "Fr2CrI6", "space_group": "Fm-3m", "property": "magnetic ground state among collinear orders", "method": {"name": "r²SCAN+U+rVV10 (U = 1 eV on Cr)", "program": "dft", "known_error": "On oxides and halides with a U in our tests, it told rightly whether a magnet has a net moment or is an antiferromagnet in 158 of 184, missed measured ordered moments by 0.3 μB on average, and gave an order to 10 of 11 that really have none."}, "notes": ["The moments are spins alone, and a site's is that within a sphere whose radius is about 0.4 of its atom's shortest bond.", "The values with spin–orbit coupling rest on a further run, with no atom moved and the spins started along c. All the others leave it out.", "Nearly all the compounds of Fr from which the hull is built are copies of like elements' compounds, so a missing competing phase is likelier than usual."], "caution": "Some of these results are doubtful; see the notes after them.", "values": {"magnetic_order": "antiferromagnetic", "kind_of_order_is_decided_in_this_method": true, "net_moment_μB_per_formula_unit": 0.0, "site_moments_μB": {"Cr": [3.17, -3.17], "I": [0.05, -0.05]}, "with_spin_orbit": {"sizes_of_spin_moments_μB": {"Cr": 3.19}}, "without_it_on_the_same_k_points": {"sizes_of_spin_moments_μB": {"Cr": 3.17}}, "list_of_orders": [{"order": "parallel spins", "energy_meV_per_magnetic_atom": 0}, {"order": "the ground state's order (spins opposed in 2/3 of the Cr–Cr pairs at 8.07 Å)", "energy_meV_per_magnetic_atom": 3.7}, {"order": "spins opposed in half of the Cr–Cr pairs at 8.07 Å", "energy_meV_per_magnetic_atom": 4.5}]}, "structure": {"cell": {"a": 11.41}, "sites": [["Fr", "8c", 0.25, 0.25, 0.25], ["Cr", "4a", 0, 0, 0], ["I", "24e", 0.2408, 0, 0]], "relaxed_in": "r²SCAN+U+rVV10 (U = 1 eV on Cr)", "starting_structure": "a guess, made by putting other elements into a structure that a learned potential had relaxed, and scaling its cell"}, "ground_state": {"method": "r²SCAN+U+rVV10", "program": "dft", "energy_above_hull_meV_per_atom": 46}, "notes_on_the_results": {"notes": ["By their coarse meshes of k-points, the list's energies can be several meV off.", "Spins are opposed in 2/3 of the Cr–Cr pairs at 8.07 Å and in none at 11.41 Å. The spins form alternating (100) layers, 5.7 Å apart. With its spins parallel, the net moment is 2.65 μB per formula unit, which counts the spin outside the spheres too.", "This is the lowest state found from seven collinear starts. The list's distances and energies, per Cr, are from rougher runs with fewer k-points, on the structure relaxed from parallel spins. With the two compared states relaxed and with the full k-points, this state lies 4.4 meV per Cr below parallel spins.", "The electrons with a U may settle in several states, and this is the lowest that a search found in this cell.", "The crystal comes out as a metal with its U, which suits insulators: a U favours moments, and an order of charges or orbitals that would open a gap can be missed."]}}